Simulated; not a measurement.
{"formula": "MgFe2Pt9", "space_group": "P4/mmm", "property": "Bader charges", "method": {"name": "r²SCAN, with Bader's analysis of the density", "program": "our DFT code", "known_error": "In our tests on over 100 crystals, our DFT code's and VASP's mean charges of an element differed by 0.01 e in the median, and by about 0.3 e at most, in perchlorates, where our DFT code's match a calculation with all the electrons."}, "notes": ["Sites are numbered by element in the order of the structure's list, and are given only where an element's atoms differ by 0.05 e or more.", "A Bader charge is not an oxidation state: in a salt it's usually smaller, and in an alloy it also counts how the atoms share the space.", "Our own script averages the atoms' charges, and gives any maximum of the density on a bond between two like atoms of a non-metal or metalloid to those atoms.", "Electrons between the atoms, as in an electride, count as an atom's unless the density has a maximum there.", "The values leave out spin–orbit coupling.", "The remaining notes are on the crystal's structure and ground state.", "r²SCAN can give a metal moments that are too large, or that the real one lacks, and can choose the wrong order."], "caution": "The crystal's structure or ground state is in some doubt; see the notes after the results.", "structure": {"cell": {"a": 3.906, "c": 11.656}, "sites": [["Mg", "1a", 0, 0, 0], ["Fe", "2g", 0, 0, 0.3342], ["Pt", "1c", 0.5, 0.5, 0], ["Pt", "2e", 0, 0.5, 0.5], ["Pt", "2h", 0.5, 0.5, 0.3352], ["Pt", "4i", 0, 0.5, 0.1717]], "relaxed_in": "r²SCAN", "starting_structure": "a calculated one from the Alexandria database"}, "values": {"mean_charges_e": {"Mg": 1.66, "Fe": 1.05, "Pt": -0.42}, "charges_of_unlike_sites_e": {"Pt1": -0.59, "Pt2": -0.35, "Pt3": -0.33, "Pt4": -0.45}, "mean_basin_volumes_Å3": {"Mg": 4.9, "Fe": 9.5, "Pt": 17.1}}, "ground_state": {"method": "r²SCAN", "program": "our DFT code", "energy_above_hull_meV_per_atom": 0, "magnetic_order": "antiferromagnetic", "kind_of_order_is_decided_in_this_method": false}, "notes_on_the_results": {"notes": ["The remaining notes are on the crystal's structure and ground state.", "The magnetic order is undecided, since the lowest states are too close to rank with confidence."]}, "run_times": {"this_property": ["Our DFT code, r²SCAN single point with Bader charges (24 atoms, 392 k-points, spin-polarised): 78 s on 16 vCPUs (AMD EPYC)."]}}